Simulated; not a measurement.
{"formula": "WOF3", "space_group": "P2_12_12_1", "property": "phonon spectrum", "method": {"name": "harmonic phonons by finite displacements in r²SCAN+U", "program": "The DFT code for the forces and phonopy 4.13 for the dynamical matrices, with our own scripts for the force constants, their interpolation and the sums", "known_error": "In our tests of r²SCAN on magnetic insulators, mostly with a U, the highest optical frequency at Γ, without any longitudinal shift, was typically 1% from the measured one and at worst 35% (17 crystals), and the entropy, which lacks the spins' part, up to 22% too low (4). Those tests had phonopy's usual interpolation, and not this one, which hasn't been tested against measurement. It's least sure for the softest sound waves, which it can make too stiff or too soft, and so for the displacements, above all in layers, chains or molecules."}, "notes": ["The force constants are from frozen waves at 8 distinct wavevectors, on a superlattice that is at least 10 Å across.", "The LO–TO splitting is from Born charges and ε∞ found by perturbation theory with PBEsol+U, on the crystal as relaxed in PBEsol+U, with a U of 6.2 eV on W, so the longitudinal modes and the highest frequency are less sure than the rest.", "The optical frequencies at Γ are without the shift of the longitudinal modes.", "The sums over the modes are given whether or not the crystal survives to each temperature, and leave out anharmonicity, thermal expansion and the spins' part.", "An instability between the calculated wavevectors could be missed, as could a weak one to a uniform strain.", "The Debye temperature is that of a Debye spectrum with the same mean frequency, and can lie far from the usual one, which rests on the sound waves.", "Wavevectors q are in the reciprocal axes of the conventional cell.", "The values leave out spin–orbit coupling.", "The remaining notes are on the crystal's structure and ground state.", "The gap in r²SCAN+U may be too narrow, but a U on Mo or W can also open a gap in a crystal that is really a metal.", "The magnetic orders were compared without spin–orbit coupling, which is strong on W, and can change which is lowest.", "r²SCAN+U can choose the wrong magnetic order, or give one to a crystal that really has none.", "A U can give moments to a compound with one d electron that really has none, as it does the metal SrVO₃, and VO₂, whose ions really pair."], "values": {"has_imaginary_modes": false, "highest_frequency_cm-1": 939, "optical_frequencies_at_gamma_cm-1": [38, 73, 90, 103, 105, 106, 111, 122, 133, 133, 146, 147, 155, 172, 178, 191, 193, 198, 209, 218, 218, 228, 229, 232, 241, 247, 252, 262, 273, 275, 278, 282, 303, 305, 317, 338, 340, 351, 362, 370, 375, 467, 467, 469, 515, 624, 639, 641, 646, 661, 664, 674, 693, 746, 748, 913, 920], "highest_longitudinal_frequency_at_gamma_cm-1": 939, "frequencies_at_zone_boundary_cm-1": {"q = (0, 0, 1/2)": [33, 33, 40, 40, 68, 68, 101, 101, 116, 116, 123, 123, 142, 142, 155, 155, 176, 176, 190, 190, 204, 204, 221, 221, 232, 232, 235, 235, 257, 257, 265, 265, 276, 276, 291, 291, 324, 324, 333, 333, 361, 361, 375, 375, 467, 467, 521, 521, 640, 640, 648, 648, 673, 673, 691, 691, 747, 747, 922, 922], "q = (0, 1/2, 1/2)": [46, 46, 51, 51, 100, 100, 101, 101, 126, 126, 133, 133, 156, 156, 157, 157, 177, 177, 185, 185, 209, 209, 214, 214, 234, 234, 236, 236, 250, 250, 271, 271, 294, 294, 296, 296, 330, 330, 331, 331, 350, 350, 356, 356, 467, 467, 481, 481, 625, 625, 647, 647, 657, 657, 677, 677, 874, 874, 880, 880], "q = (0, 1/2, 0)": [49, 49, 64, 64, 85, 85, 104, 104, 114, 114, 141, 141, 154, 154, 160, 160, 174, 174, 189, 189, 206, 206, 226, 226, 227, 227, 239, 239, 247, 247, 272, 272, 283, 283, 302, 302, 330, 330, 338, 338, 344, 344, 357, 357, 466, 466, 485, 485, 624, 624, 646, 646, 657, 657, 677, 677, 870, 870, 885, 885], "q = (1/2, 0, 1/2)": [52, 52, 56, 56, 90, 90, 94, 94, 111, 111, 126, 126, 137, 137, 152, 152, 171, 171, 171, 171, 212, 212, 223, 223, 229, 229, 237, 237, 246, 246, 261, 261, 281, 281, 302, 302, 311, 311, 340, 340, 361, 361, 376, 376, 469, 469, 489, 489, 634, 634, 641, 641, 678, 678, 700, 700, 747, 747, 918, 918], "q = (1/2, 0, 0)": [53, 53, 72, 72, 77, 77, 100, 100, 102, 102, 122, 122, 136, 136, 159, 159, 167, 167, 178, 178, 208, 208, 220, 220, 227, 227, 238, 238, 245, 245, 267, 267, 279, 279, 298, 298, 325, 325, 332, 332, 363, 363, 375, 375, 467, 467, 494, 494, 630, 630, 644, 644, 677, 677, 702, 702, 747, 747, 919, 919], "q = (1/2, 1/2, 0)": [53, 53, 66, 66, 91, 91, 100, 100, 118, 118, 126, 126, 148, 148, 166, 166, 178, 178, 180, 180, 207, 207, 210, 210, 233, 233, 242, 242, 258, 258, 261, 261, 287, 287, 303, 303, 334, 334, 336, 336, 352, 352, 354, 354, 467, 467, 478, 478, 632, 632, 641, 641, 668, 668, 669, 669, 868, 868, 874, 874], "q = (1/2, 1/2, 1/2)": [66, 66, 66, 66, 93, 93, 93, 93, 121, 121, 121, 121, 160, 160, 160, 160, 175, 175, 175, 175, 211, 211, 211, 211, 235, 235, 235, 235, 262, 262, 262, 262, 293, 293, 293, 293, 337, 337, 337, 337, 352, 352, 352, 352, 474, 474, 474, 474, 636, 636, 636, 636, 669, 669, 669, 669, 871, 871, 871, 871]}, "dispersion_cm-1": {"(ζ, 0, 0)": {"ζ = 0": [0, 0, 0, 38, 73, 91, 103, 106, 108, 111, 124, 133, 133, 146, 147, 155, 172, 178, 191, 193, 198, 209, 218, 225, 228, 229, 239, 241, 247, 252, 262, 273, 275, 278, 282, 305, 313, 317, 338, 340, 351, 366, 375, 379, 467, 469, 515, 520, 624, 639, 646, 661, 664, 674, 693, 696, 746, 748, 913, 932], "ζ = 1/4*": [32, 38, 40, 53, 81, 84, 98, 109, 110, 111, 117, 126, 140, 142, 152, 154, 169, 176, 185, 185, 200, 205, 222, 224, 228, 231, 236, 242, 245, 252, 265, 267, 268, 283, 292, 300, 318, 322, 334, 337, 355, 366, 374, 378, 467, 469, 504, 509, 626, 636, 642, 655, 671, 676, 696, 699, 745, 748, 914, 926], "ζ = 1/2": [53, 53, 72, 72, 77, 77, 100, 100, 102, 102, 122, 122, 136, 136, 159, 159, 167, 167, 178, 178, 208, 208, 220, 220, 227, 227, 238, 238, 245, 245, 267, 267, 279, 279, 298, 298, 325, 325, 332, 332, 363, 363, 375, 375, 467, 467, 494, 494, 630, 630, 644, 644, 677, 677, 702, 702, 747, 747, 919, 919]}, "(0, ζ, 0)": {"ζ = 0": [0, 0, 0, 38, 73, 91, 104, 105, 106, 113, 122, 133, 133, 146, 148, 155, 178, 181, 191, 197, 198, 209, 218, 218, 229, 232, 241, 243, 247, 262, 271, 274, 275, 278, 282, 303, 314, 317, 338, 342, 351, 362, 370, 375, 467, 467, 469, 546, 624, 639, 641, 646, 661, 664, 674, 705, 748, 881, 913, 920], "ζ = 1/4*": [29, 33, 50, 61, 78, 95, 101, 103, 109, 120, 126, 135, 141, 149, 158, 169, 172, 176, 186, 196, 201, 211, 213, 224, 231, 234, 235, 242, 245, 264, 266, 273, 276, 285, 296, 297, 313, 323, 338, 346, 347, 357, 359, 369, 463, 469, 474, 521, 623, 634, 643, 647, 654, 667, 667, 688, 805, 880, 902, 906], "ζ = 1/2": [49, 49, 64, 64, 85, 85, 104, 104, 114, 114, 141, 141, 154, 154, 160, 160, 174, 174, 189, 189, 206, 206, 226, 226, 227, 227, 239, 239, 247, 247, 272, 272, 283, 283, 302, 302, 330, 330, 338, 338, 344, 344, 357, 357, 466, 466, 485, 485, 624, 624, 646, 646, 657, 657, 677, 677, 870, 870, 885, 885]}, "(0, 0, ζ)": {"ζ = 0": [0, 0, 0, 38, 73, 93, 103, 105, 106, 111, 122, 133, 139, 147, 149, 155, 172, 178, 191, 193, 199, 209, 218, 228, 228, 229, 232, 241, 252, 253, 262, 273, 275, 282, 286, 303, 305, 324, 338, 340, 362, 362, 370, 381, 467, 467, 515, 528, 639, 641, 643, 661, 664, 674, 689, 693, 746, 748, 920, 938], "ζ = 1/4*": [20, 22, 30, 37, 67, 89, 96, 105, 110, 117, 120, 132, 136, 146, 149, 163, 164, 183, 188, 196, 196, 208, 219, 225, 230, 231, 233, 239, 253, 257, 261, 272, 274, 280, 288, 296, 315, 325, 335, 337, 361, 362, 371, 379, 467, 467, 517, 526, 639, 640, 644, 655, 669, 674, 689, 692, 746, 747, 919, 932], "ζ = 1/2": [33, 33, 40, 40, 68, 68, 101, 101, 116, 116, 123, 123, 142, 142, 155, 155, 176, 176, 190, 190, 204, 204, 221, 221, 232, 232, 235, 235, 257, 257, 265, 265, 276, 276, 291, 291, 324, 324, 333, 333, 361, 361, 375, 375, 467, 467, 521, 521, 640, 640, 648, 648, 673, 673, 691, 691, 747, 747, 922, 922]}}, "density_of_states": {"bin_width_cm-1": 50, "percent_of_modes": [3, 9, 11, 11, 14, 11, 9, 6, 0, 6, 1, 0, 6, 7, 0, 1, 1, 2, 2]}, "mean_frequency_cm-1": 329, "mean_frequency_by_element_cm-1": {"W": 194, "O": 470, "F": 327}, "debye_temperature_of_the_mean_frequency_K": 631, "widest_gap_cm-1": 82, "branch_groups": [{"branches": 44, "range_cm-1": [0, 381], "kinetic_energy_percent": {"F": 57, "W": 25, "O": 18}}, {"branches": 4, "range_cm-1": [463, 546], "kinetic_energy_percent": {"F": 93}}, {"branches": 8, "range_cm-1": [622, 705], "kinetic_energy_percent": {"F": 88}}, {"branches": 4, "range_cm-1": [745, 939], "kinetic_energy_percent": {"O": 90}}], "zero_point_energy_meV_per_atom": 61.2, "vibrational_free_energy_meV_per_atom": {"50 K": 61, "100 K": 59, "200 K": 47, "298 K": 27, "600 K": -71, "1000 K": -256}, "vibrational_entropy_J_per_K_mol_atoms": {"50 K": 2.1, "100 K": 6.7, "200 K": 15.8, "298 K": 23.0, "600 K": 38.2, "1000 K": 50.4}, "isochoric_heat_capacity_J_per_K_mol_atoms": {"50 K": 4.0, "100 K": 9.7, "200 K": 16.4, "298 K": 19.7, "600 K": 23.2, "1000 K": 24.3}, "isochoric_specific_heat_at_298_K_J_per_g_K": 0.383, "mean_on_site_force_constant_N_per_m": {"W": 701, "O": 277, "F": 165}, "rms_displacement_along_one_axis_at_298_K_Å": {"W": 0.077, "O": 0.098, "F": 0.12}, "rms_displacement_along_one_axis_at_0_K_Å": {"W": 0.03, "O": 0.058, "F": 0.065}, "rms_displacement_by_axis_at_298_K_Å": {"W": {"a": 0.082, "b": 0.074, "c": 0.076}, "O": {"a": 0.105, "b": 0.09, "c": 0.099}, "F": {"a": 0.122, "b": 0.12, "c": 0.118}}}, "structure": {"cell": {"a": 5.103, "b": 5.555, "c": 9.226}, "sites": [["W", "4a", 0.1521, 0.1272, 0.1424], ["O", "4a", 0.0152, 0.3785, 0.2418], ["F", "4a", 0.0286, 0.8982, 0.7407], ["F", "4a", 0.1712, 0.6448, 0.4978], ["F", "4a", 0.2394, 0.1052, 0.5097]], "relaxed_in": "r²SCAN+U (U = 3 eV on W)", "starting_structure": "a calculated one from the Materials Project"}, "ground_state": {"method": "r²SCAN+U", "program": "dft", "energy_above_hull_meV_per_atom": 0, "magnetic_order": "antiferromagnetic"}, "notes_on_the_results": {"notes": ["For the interpolation, each force constant, apart from the dipoles' part, which is summed by Ewald's method, is shared among its pair's periodic images, with weights that fall as the seventh power of their distance, and the shares are then adjusted to meet Born and Huang's conditions of rotational invariance and zero stress. That leaves the modes at the superlattice's own wavevectors as they were calculated.", "The zone's boundary is listed only where a wave doubles the cell. The softest mode there has 66% of its kinetic energy on W and 27% on F. F moves furthest.", "The forces are those of its calculated antiferromagnetic order at 0 K.", "The dispersion's lines are in the reciprocal axes of the conventional cell, and run from Γ up to the wave that doubles the primitive cell. A point with * is interpolated, which is least sure for the lowest branches, and can make a real mode imaginary, or an imaginary one real. At ζ = 0 the longitudinal modes have their shift for that direction."]}, "run_times": {"this_property": ["r²SCAN+U single point, 136 runs (spin-polarised): from 28 s (20 atoms, 128 k-points) to 1.9 min (40 atoms, 64 k-points) on 16 vCPUs (AMD EPYC), summing to 2.7 h.", "PBEsol+U single point, 4 runs (20 atoms, spin-polarised): from 10 s (18 k-points, light settings) to 23 s (36 k-points) on 4 vCPUs (AMD EPYC), summing to 64 s.", "PBEsol+U single point (20 atoms, 150 k-points, spin-polarised): 24 s on 16 vCPUs (AMD EPYC).", "PBEsol+U search for the lowest filling of the orbitals, 2 runs (20 atoms, spin-polarised, light settings): 9 s (8 k-points) and 76 s (12 k-points) on 4 vCPUs (AMD EPYC).", "PBEsol+U relaxation, 2 runs (20 atoms, 36 k-points, spin-polarised): 12 s (2 steps) and 35 s (14 steps) on 16 vCPUs (AMD EPYC).", "PBEsol+U single point with band energies, 2 runs (20 atoms, 150 k-points, spin-polarised): 23 s (bands at 29 k-points) and 45 s (bands at 92 k-points) on 16 vCPUs (AMD EPYC).", "PBEsol+U DFPT permittivity and Born charges with their ground state (20 atoms, 75 k-points, further k-points of its own for the field's response, spin-polarised): 67 s on 16 vCPUs (AMD EPYC).", "phonopy, phonon spectrum and thermal properties from given force constants (20 atoms): 4 s on 4 vCPUs (AMD EPYC).", "phonopy, phonon spectrum and thermal properties from given force constants (20 atoms): 22 s on 1 vCPU (Intel Xeon).", "phonopy, phonon density of states from given force constants (20 atoms): 5 s on 1 vCPU (Intel Xeon).", "phonopy, phonon dispersion from given force constants (20 atoms): 1 s on 1 vCPU (Intel Xeon).", "Together these used 45 vCPU-hours."]}}